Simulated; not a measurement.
{"formula": "MgSb4Se7", "space_group": "C2/m", "property": "dielectric response", "method": {"name": "r²SCAN perturbation theory for the field, and r²SCAN+rVV10 finite displacements for the vibrations, at 0 K", "program": "dft", "known_error": "In our tests against measurements, in r²SCAN, electronic permittivities of main-group and closed-shell compounds were typically 4% too high (65 crystals)."}, "notes": ["In our tests on crystals that have gaps under 1.5 eV and no Pb or Bi, the electronic permittivity was up to 40% off.", "The indices and the reflectance, at normal incidence, hold well below the gap and above the vibrations, and the polarisability is by Clausius and Mossotti's relation. A single permittivity is a mean over directions, and the single index and the reflectance follow from the mean electronic permittivity. The principal indices are listed lowest first, and the birefringence is their spread.", "Tensors have x along a and y in the plane of a and b, and a Born tensor is that of the atom at its site's listed position, with a row for each direction of the field. An element's sites are numbered in the structure's order.", "The listed frequencies are harmonic, at Γ and transverse, with each degenerate set given once, and a negative one is imaginary. Stability away from Γ wasn't calculated.", "The values leave out spin–orbit coupling.", "The remaining notes are on the crystal's structure and ground state.", "Without spin–orbit coupling, a narrow gap in r²SCAN+rVV10 of a compound of Sb, Te, Hg or Tl can be too wide as well as too narrow.", "With spin–orbit coupling a gap in r²SCAN+rVV10 is usually too narrow, so it needn't be nearer the real one than the gap without."], "caution": "Some of these results are doubtful; see the notes after them.", "structure": {"cell": {"a": 13.326, "b": 4.019, "c": 12.478, "beta": 105.13}, "sites": [["Mg", "2a", 0, 0, 0], ["Sb", "4i", 0.1251, 0, 0.4384], ["Sb", "4i", 0.3304, 0, 0.155], ["Se", "2d", 0, 0.5, 0.5], ["Se", "4i", 0.0262, 0, 0.7974], ["Se", "4i", 0.2599, 0, 0.6401], ["Se", "4i", 0.3503, 0, 0.9516]], "relaxed_in": "r²SCAN+rVV10", "starting_structure": "a calculated one, made by putting other elements into a structure from the Materials Project or the Crystallography Open Database and relaxing it with the learned potential PET-OMat"}, "values": {"static_permittivity": null, "electronic_permittivity": 16.4, "ionic_permittivity": null, "refractive_index": 4.05, "principal_refractive_indices": [3.329, 4.006, 4.694], "birefringence": 1.365, "reflectance_below_the_gap": 0.365, "electronic_polarisability_Å3_per_formula_unit": 64.4, "static_permittivity_tensor": null, "electronic_permittivity_tensor": [[16.0, 0, 0.4], [0, 22.0, 0], [0.4, 0, 11.1]], "born_charges_e": [{"site": "Mg", "mean": 2.63, "tensor": [[3.6, 0, -0.6], [0, 2.8, 0], [-0.49, 0, 1.5]]}, {"site": "Sb1", "mean": 6.7, "tensor": [[7.37, 0, 2.18], [0, 9.28, 0], [0.45, 0, 3.47]]}, {"site": "Sb2", "mean": 4.22, "tensor": [[3.14, 0, -0.15], [0, 6.09, 0], [0.79, 0, 3.43]]}, {"site": "Se1", "mean": -5.13, "tensor": [[-5.78, 0, 0.87], [0, -8.49, 0], [1.15, 0, -1.11]]}, {"site": "Se2", "mean": -2.78, "tensor": [[-2.37, 0, -0.98], [0, -3.93, 0], [-1.29, 0, -2.03]]}, {"site": "Se3", "mean": -4.15, "tensor": [[-4.34, 0, -0.96], [0, -5.61, 0], [0.14, 0, -2.48]]}, {"site": "Se4", "mean": -2.76, "tensor": [[-2.71, 0, -0.23], [0, -2.99, 0], [-0.41, 0, -2.58]]}], "infrared_active_frequencies_cm-1": [-41, 12, 22, 37, 44, 78, 80, 103, 131, 137, 144, 161, 172, 179, 179, 199, 227, 291], "permittivity_that_each_adds": null, "other_optical_frequencies_cm-1": [39, 63, 74, 81, 86, 112, 114, 114, 124, 142, 147, 161, 183, 194, 204], "highest_polar_longitudinal_frequency_cm-1": 298}, "ground_state": {"method": "r²SCAN+rVV10", "program": "dft", "energy_above_hull_meV_per_atom": 13, "magnetic_order": "none"}, "notes_on_the_results": {"notes": ["The least direct gap is only 0.53 eV in r²SCAN+rVV10, whose gaps are usually too narrow, so the electronic permittivity and the figures that grow with it may be too large. In our tests r²SCAN's ε∞ was 7% above measurement in GaAs, but 29% in Cu₂O, whose band edge has d states.", "The static permittivity is too unsure to count as a result. A vibration at Γ is imaginary, at 41i cm⁻¹, so in r²SCAN+rVV10 the crystal would distort, unless zero-point motion or heat holds it. The ions' response holds only at a minimum. Moving the atoms along the vibration at 41i cm⁻¹ would lower the space group to C2. From the electrons and the real vibrations alone, the static permittivity would be 46.3 along b, and from 23.4 to 222 in the plane of a and c, with a mean of 97.1. That leaves out a polar vibration that came out imaginary or at zero, so a real crystal's value may be far higher for a field along that vibration's dipole.", "The lowest optical vibration's kinetic energy is 53% Se and 47% Sb, and the highest one's 85% Mg and 13% Se.", "By site, the lowest vibration's kinetic energy is 47% Sb1, 34% Se3 and 19% Se1.", "The structure's symmetry forbids piezoelectricity."]}, "run_times": {"this_property": ["r²SCAN+rVV10 finite-difference Γ-point phonons with their ground state (12 atoms, 120 k-points): 6.4 min on 16 vCPUs (Intel Xeon).", "r²SCAN DFPT permittivity and Born charges with their ground state (12 atoms, 120 k-points, further k-points of its own for the field's response): 2.8 min on 16 vCPUs (AMD EPYC).", "Together these used 2.4 vCPU-hours."]}}